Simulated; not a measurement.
{"formula": "HfPd3", "space_group": "R-3m", "property": "orbital make-up of the electronic states", "method": {"name": "r²SCAN, with Löwdin's projections of the states", "program": "our DFT code", "known_error": "In our tests on 61 crystals, our DFT code and VASP agreed within 0.05 eV on a centre and 1 point on a share nine times in ten, but another choice of orbitals often changes a share by 10 to 60% of itself, and typically moves a centre by 0.1 eV, or by 0.3 for an early metal's d and 0.7 for a metal's p."}, "notes": ["Our DFT code projects the states on free atoms' orbitals, made orthogonal by Löwdin's method, and our own script averages over energy, so counts and shares are approximate.", "A shell's centre is the mean energy of the middle 80% of its filled states, over all its element's atoms, and its marks are the means around their 10% and 90% points. Its count includes its share of the bonds, so a formally empty shell has one too.", "Energies are from the Fermi level, and states are counted down to −12 eV, or −17 for Hf 5d. A shell may have gaps between its marks, so its centre is a mean and needn't be a level. Weight in a distant band can pull a mark far out, and the centre too.", "Densities of states are of both spins, and are converged to about 5%, except beside narrow peaks and in dips. Those at the Fermi level are averaged over about 0.1 eV, so beside a steep edge they take in its tail.", "The rest of the states lies in shells that aren't named, such as most elements' outer s, or in no orbital, as between the atoms. Most metals' empty p shells aren't projected on, so their neighbours' counts and shares take in part of that weight.", "These states are calculated without spin–orbit coupling, which would split Hf 5d."], "values": {"filled_shells": {"Hf 5d": {"electrons_per_atom": 2.7, "centre_eV": -3.44, "lower_mark_eV": -5.6, "upper_mark_eV": -0.9}, "Pd 4d": {"electrons_per_atom": 9.3, "centre_eV": -3.56, "lower_mark_eV": -5.4, "upper_mark_eV": -1.7}}, "states_at_the_fermi_level_per_eV_per_atom": 0.27, "mean_states_per_eV_per_atom_in_ranges_from_the_fermi_level": {"−1.5 to 0 eV": 0.52, "−0.3 to 0 eV": 0.17, "0 to 0.3 eV": 0.24, "0 to 1.5 eV": 0.54}, "shares_at_the_fermi_level_percent": {"Pd 4d": 37, "Hf 5d": 25, "the rest": 39}, "states_at_the_fermi_level_per_eV_per_atom_of_its_element": {"Hf 5d": 0.26, "Pd 4d": 0.13}}, "structure": {"cell": {"a": 5.618, "c": 20.799}, "sites": [["Hf", "3a", 0, 0, 0], ["Hf", "6c", 0, 0, 0.2194], ["Pd", "9e", 0.5, 0, 0], ["Pd", "18h", 0.1643, 0.8357, 0.556]], "relaxed_in": "r²SCAN", "starting_structure": "a calculated one from the Alexandria database"}, "ground_state": {"method": "r²SCAN", "program": "our DFT code", "energy_above_hull_meV_per_atom": 13, "magnetic_order": "none"}, "notes_on_the_results": {"notes": ["Within 1.5 eV of the Fermi level the density of states, per eV and atom and averaged over about 0.1 eV, is highest (1.42) at +1.40 eV. Within 1.5 eV of the Fermi level it is lowest (0.10) at −0.30 eV.", "The remaining notes are on the crystal's structure and ground state.", "The crystal lies 13 meV per atom above another structure of this formula, a measured one (COD 1523506) in space group P6_3/mmc."]}, "run_times": {"this_property": ["Our DFT code, r²SCAN single point with density of states (12 atoms, 8×8×8 k-mesh, 14×14×14 k-mesh for the density of states): 62 s on 16 vCPUs (Intel Xeon)."]}}